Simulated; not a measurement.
{"series": "the step X–H → bare X + H in a nearby bond, in a cell of charge +1 (X is the site's own atom), at the dangling bonds in a stack of HfO₂/SiO₂ on Si(001)", "what_changes": "the site", "about": "These values are gathered from the members' own records, and the series may have further members that aren't given here. A pair of members is compared in the methods that have both. The methods disagree on it if two put it in opposite orders, each by more than any stated margin, and it's otherwise too close to tell if one is within that margin. Signs are counted likewise. A percentage is null where the mean size is within the margin. Agreement between methods doesn't show that they're right.", "quantities": [{"quantity": "the reverse barrier, in eV", "methods_and_checks": ["Plane-wave PAW DFT, with waves that fade out about a cutoff of 510 eV and end at 561, the one k-point (¼, ¼, ¼) and 0.01 eV of Gaussian smearing. A learned potential proposed each route, and r²SCAN and HSE06 each relaxed its ends and its elastic band, unless a member's note says otherwise. The other hybrids are single points on HSE06's path, and the other functionals on r²SCAN's. Each member has its own lowest route, so the partner atoms can differ, as well as what the series changes. A route has a start and an end. Each is this route's own local minimum, with the reactants or the products side by side, and their lowest form can lie well under it. Against 10 measured activation energies of H₂'s reaction with dangling bonds and of the H's loss, with zero-point terms, HSE06 was 0.35 eV off on average (16% of their size). That missed our marks, but beat predicting no change between like cases. The others' mean misses were: HISS 0.36 eV (17%), r²SCAN 0.39 eV (18%). At the Si and Ge of a channel, its barriers counted from H₂ in the gas were on average 0.33 eV too low (21%), and its energies to free an H atom 0.48 eV too high (18%). Some of the measured barriers count from H₂ dissolved in the oxide, which could move that first error by 0.1 eV (6%) either way. Those are all in Si, SiGe, SiC or SiO₂, and no other material's, passivant's or step's energy was checked. For HfO₂/SiO₂ on Si(001), the HSE06 barrier for holes from Si into amorphous SiO₂, as a mean over its interfaces, is 0.61 eV (14%) under the median of 4 laboratories' measurements. For HfO₂/SiO₂ on Si(001), the HSE06 barrier for holes from amorphous HfO₂ into amorphous SiO₂, as a mean over its interfaces, is 0.54 eV (53%) under the median of 2 laboratories' measurements. For HfO₂/SiO₂ on Si(001), the HSE06 barrier for electrons from the valence edge of Si into amorphous SiO₂, as a mean over its interfaces, is 0.63 eV (15%) under the median of 2 laboratories' measurements. "], "members": [{"member": "a dangling bond on Si, backed by three Si, at H104, 0.4 Å into the Si from interface 1, the upper (001) face of Si under SiO₂", "note": "In r²SCAN another route's end, with the products placed otherwise, lies 0.33 eV under this one's, so the barrier from there is that much higher.", "HSE06": 0.64, "HISS": 0.8, "r²SCAN": 0.57}, {"member": "a dangling bond on Si, backed by two Si and one O, at H102, 0.6 Å into the Si from interface 1, the upper (001) face of Si under SiO₂", "note": "In r²SCAN another route's end, with the products placed otherwise, lies 0.12 eV under this one's, so the barrier from there is that much higher.", "HSE06": 0.57, "HISS": 0.68, "r²SCAN": 0.55}, {"member": "a dangling bond on Si, backed by two Si and one O, at H114, 0.5 Å into the Si from interface 4, the lower (001) face of Si under SiO₂", "HSE06": 0.9, "HISS": 1.04, "r²SCAN": 0.87}], "agreement": {"margin": 0.05, "all methods": {"on_each_member's_sign": {"agree": 3, "disagree": 0}, "on_each_pair's_order": {"agree": 2, "disagree": 0, "too_close_to_tell": 1}}, "HISS against HSE06": {"on_each_member's_sign": {"agree": 3, "disagree": 0}, "on_each_pair's_order": {"agree": 3, "disagree": 0}, "mean_difference": 0.137, "mean_absolute_difference_as_percent_of_the_mean_size": 19.4, "mean_absolute_difference_in_changes_between_members_as_percent_of_their_mean_size": 15.2}, "r²SCAN against HSE06": {"on_each_member's_sign": {"agree": 3, "disagree": 0}, "on_each_pair's_order": {"agree": 2, "disagree": 0, "too_close_to_tell": 1}, "mean_difference": -0.04, "mean_absolute_difference_as_percent_of_the_mean_size": 5.7, "mean_absolute_difference_in_changes_between_members_as_percent_of_their_mean_size": 15.2}}}, {"quantity": "the top's height over the separated reactants, with the site neutral, any molecule in the gas and any carrier at the band edge of Si, in eV", "methods_and_checks": ["Plane-wave PAW DFT, with waves that fade out about a cutoff of 510 eV and end at 561, the one k-point (¼, ¼, ¼) and 0.01 eV of Gaussian smearing. A learned potential proposed each route, and r²SCAN and HSE06 each relaxed its ends and its elastic band, unless a member's note says otherwise. The other hybrids are single points on HSE06's path, and the other functionals on r²SCAN's. Each member has its own lowest route, so the partner atoms can differ, as well as what the series changes. A route has a start and an end. Each is this route's own local minimum, with the reactants or the products side by side, and their lowest form can lie well under it. Against 10 measured activation energies of H₂'s reaction with dangling bonds and of the H's loss, with zero-point terms, HSE06 was 0.35 eV off on average (16% of their size). That missed our marks, but beat predicting no change between like cases. The others' mean misses were: HISS 0.36 eV (17%), r²SCAN 0.39 eV (18%). At the Si and Ge of a channel, its barriers counted from H₂ in the gas were on average 0.33 eV too low (21%), and its energies to free an H atom 0.48 eV too high (18%). Some of the measured barriers count from H₂ dissolved in the oxide, which could move that first error by 0.1 eV (6%) either way. Those are all in Si, SiGe, SiC or SiO₂, and no other material's, passivant's or step's energy was checked. For HfO₂/SiO₂ on Si(001), the HSE06 barrier for holes from Si into amorphous SiO₂, as a mean over its interfaces, is 0.61 eV (14%) under the median of 4 laboratories' measurements. For HfO₂/SiO₂ on Si(001), the HSE06 barrier for holes from amorphous HfO₂ into amorphous SiO₂, as a mean over its interfaces, is 0.54 eV (53%) under the median of 2 laboratories' measurements. For HfO₂/SiO₂ on Si(001), the HSE06 barrier for electrons from the valence edge of Si into amorphous SiO₂, as a mean over its interfaces, is 0.63 eV (15%) under the median of 2 laboratories' measurements. "], "members": [{"member": "a dangling bond on Si, backed by three Si, at H104, 0.4 Å into the Si from interface 1, the upper (001) face of Si under SiO₂", "note": "In r²SCAN another route's end, with the products placed otherwise, lies 0.33 eV under this one's, so the barrier from there is that much higher.", "HSE06": 2.32, "HISS": 2.36, "r²SCAN": 2.4}, {"member": "a dangling bond on Si, backed by two Si and one O, at H102, 0.6 Å into the Si from interface 1, the upper (001) face of Si under SiO₂", "note": "In r²SCAN another route's end, with the products placed otherwise, lies 0.12 eV under this one's, so the barrier from there is that much higher.", "HSE06": 2.42, "HISS": 2.45, "r²SCAN": 2.55}, {"member": "a dangling bond on Si, backed by two Si and one O, at H114, 0.5 Å into the Si from interface 4, the lower (001) face of Si under SiO₂", "HSE06": 2.53, "HISS": 2.55, "r²SCAN": 2.63}], "agreement": {"margin": 0.05, "all methods": {"on_each_member's_sign": {"agree": 3, "disagree": 0}, "on_each_pair's_order": {"agree": 3, "disagree": 0}}, "HISS against HSE06": {"on_each_member's_sign": {"agree": 3, "disagree": 0}, "on_each_pair's_order": {"agree": 3, "disagree": 0}, "mean_difference": 0.03, "mean_absolute_difference_as_percent_of_the_mean_size": 1.2, "mean_absolute_difference_in_changes_between_members_as_percent_of_their_mean_size": 9.5}, "r²SCAN against HSE06": {"on_each_member's_sign": {"agree": 3, "disagree": 0}, "on_each_pair's_order": {"agree": 3, "disagree": 0}, "mean_difference": 0.103, "mean_absolute_difference_as_percent_of_the_mean_size": 4.3, "mean_absolute_difference_in_changes_between_members_as_percent_of_their_mean_size": 23.8}}}]}